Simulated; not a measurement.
{"material": "amorphous Sr₀.₈Al₀.₂O₁.₁ on 4H-SiC", "family": "amorphous insulators on GaN and silicon carbide", "design": {"channel": "4H-SiC", "host": "Sr", "guest": "Al", "share": 0.2, "nitrogen": 0}, "what": "one periodic stack of amorphous Sr₀.₈Al₀.₂O₁.₁ and 4H-SiC(0001), with two interfaces", "formula": "Al10Sr40C120H24O67Si120", "method": "Quenched from the melt with the learned potential PET-MAD, and partly relaxed in r²SCAN with the channel's inner planes held. The barriers use this stack's line-up, HSE06 edges for the channel, and dielectric-dependent PBE0 edges for the vibrating glass. The channel is two mirrored halves, whose backs are capped with hydrogen and face each other across a gap.", "check_against_measurements": {"summary": "Barriers for holes were compared with 18 photoemission values from three groups, mostly of simple oxides on GaN. A change of insulator within one group's values was 0.63 eV off, against 1.03 eV for predicting no change, but among the metal oxides alone it was hardly better than predicting no change. Barriers for electrons failed the same check (1.6 eV off, no better than no change), and oxynitrides, the interface's own dipole and the other properties are unchecked.", "properties": {"barrier for holes": {"bar": "missed, with an error in a change of 0.63 eV, where 0.5 was allowed and predicting no change gives 1.03", "least_change_taken_as_resolved": "0.65 eV"}}, "failed": {"barrier for electrons": "an error in a change of 1.63 eV, against a bar of 0.50 and 1.60 for predicting no change"}}, "known_limit": "Against 12 measured cases on GaN and SiC, ten of this method's conduction edges were within about 0.8 eV, as often high as low. MgO's was about 3 eV too low, and that of an oxide of Al and Ti 1.5 eV too high. So a change in the barrier for electrons between insulators was no better than predicting none.", "caveats": ["By our own rule, a cell is partly crystallised if its cations' strongest Bragg peak is over half a perfect crystal's. Glassy ones have 0.15 to 0.4 of it, and some lie between.", "The hybrid's gaps of these glasses can miss those of real films by about 2 eV either way. Silica's is 9.9 eV against a measured 8.9 (Afanas'ev and Stesmans, 2000), and MgO's barriers on GaN are 2.3 eV for holes and 0.1 for electrons, against a measured 1.2 and 2.8 (Supardan and colleagues, 2019)."], "quench_ps": 13.8, "partly_crystallised": false, "strongest_bragg_peak_of_the_cations": 0.166, "barriers_ev": {"electrons": 0.129, "holes": 1.705}, "r2scan_gap_at_one_k_point_ev": 0.58, "largest_force_left_ev_angstrom": 0.475, "structure_from_learned_potential": {"lattice_angstrom": [[9.228, 5.328, 0.0], [-9.228, 5.328, 0.0], [0.0, 0.0, 51.783]], "sites_fractional": [["Si", 0.9972, 0.4985, 0.53], ["Si", 0.167, 0.8397, 0.5303], ["Si", 0.9996, 0.0012, 0.5308], ["Si", 0.1639, 0.3334, 0.5304], ["Si", 0.3345, 0.6683, 0.5321], ["Si", 0.3277, 0.1622, 0.5293], ["Si", 0.4976, 0.4982, 0.528], ["Si", 0.6649, 0.8326, 0.5278], ["Si", 0.4983, 0.0031, 0.5299], ["Si", 0.6643, 0.3317, 0.5261], ["Si", 0.8313, 0.6662, 0.5291], ["Si", 0.8327, 0.1664, 0.5277], ["C", 0.1656, 0.6679, 0.5191], ["C", 0.3323, 0.9998, 0.5164], ["C", 0.1634, 0.1662, 0.5172], ["C", 0.3322, 0.5014, 0.5177], ["C", 0.4981, 0.8344, 0.5176], ["C", 0.4962, 0.3304, 0.5164], ["C", 0.6654, 0.6659, 0.5165], ["C", 0.8338, 0.9997, 0.5173], ["C", 0.6657, 0.1662, 0.516], ["C", 0.8327, 0.5008, 0.5164], ["C", 0.9973, 0.8337, 0.5177], ["C", 0.999, 0.3346, 0.5166], ["Si", 0.1667, 0.6669, 0.4817], ["Si", 0.3329, 0.9997, 0.4806], ["Si", 0.1658, 0.1663, 0.481], ["Si", 0.3327, 0.5004, 0.4811], ["Si", 0.4992, 0.8331, 0.481], ["Si", 0.4986, 0.3322, 0.4802], ["Si", 0.6665, 0.6669, 0.4803], ["Si", 0.8338, 0.9998, 0.4806], ["Si", 0.6662, 0.1663, 0.48], ["Si", 0.8339, 0.5005, 0.4802], ["Si", 0.9999, 0.8337, 0.481], ["Si", 0.0003, 0.334, 0.4806], ["C", 0.1667, 0.5, 0.4685], ["C", 0.3333, 0.8333, 0.4685], ["C", 0.1667, 1.0, 0.4685], ["C", 0.3333, 0.3333, 0.4685], ["C", 0.5, 0.6667, 0.4685], ["C", 0.5, 0.1667, 0.4685], ["C", 0.6667, 0.5, 0.4685], ["C", 0.8333, 0.8333, 0.4685], ["C", 0.6667, 1.0, 0.4685], ["C", 0.8333, 0.3333, 0.4685], ["C", 0.0, 0.6667, 0.4685], ["C", 0.0, 0.1667, 0.4685], ["Si", 0.1667, 0.5, 0.432], ["Si", 0.3333, 0.8333, 0.432], ["Si", 0.1667, 1.0, 0.432], ["Si", 0.3333, 0.3333, 0.432], ["Si", 0.5, 0.6667, 0.432], ["Si", 0.5, 0.1667, 0.432], ["Si", 0.6667, 0.5, 0.432], ["Si", 0.8333, 0.8333, 0.432], ["Si", 0.6667, 1.0, 0.432], ["Si", 0.8333, 0.3333, 0.432], ["Si", 0.0, 0.6667, 0.432], ["Si", 0.0, 0.1667, 0.432], ["C", 0.1667, 0.6667, 0.4198], ["C", 0.3333, 0.0, 0.4198], ["C", 0.1667, 0.1667, 0.4198], ["C", 0.3333, 0.5, 0.4198], ["C", 0.5, 0.8333, 0.4198], ["C", 0.5, 0.3333, 0.4198], ["C", 0.6667, 0.6667, 0.4198], ["C", 0.8333, 0.0, 0.4198], ["C", 0.6667, 0.1667, 0.4198], ["C", 0.8333, 0.5, 0.4198], ["C", 0.0, 0.8333, 0.4198], ["C", 0.0, 0.3333, 0.4198], ["Si", 0.1667, 0.6667, 0.3833], ["Si", 0.3333, 0.0, 0.3833], ["Si", 0.1667, 0.1667, 0.3833], ["Si", 0.3333, 0.5, 0.3833], ["Si", 0.5, 0.8333, 0.3833], ["Si", 0.5, 0.3333, 0.3833], ["Si", 0.6667, 0.6667, 0.3833], ["Si", 0.8333, 0.0, 0.3833], ["Si", 0.6667, 0.1667, 0.3833], ["Si", 0.8333, 0.5, 0.3833], ["Si", 0.0, 0.8333, 0.3833], ["Si", 0.0, 0.3333, 0.3833], ["C", 1.0, 0.5, 0.3713], ["C", 0.1667, 0.8333, 0.3713], ["C", 0.0, 0.0, 0.3713], ["C", 0.1667, 0.3333, 0.3713], ["C", 0.3333, 0.6667, 0.3713], ["C", 0.3333, 0.1667, 0.3713], ["C", 0.5, 0.5, 0.3713], ["C", 0.6667, 0.8333, 0.3713], ["C", 0.5, 1.0, 0.3713], ["C", 0.6667, 0.3333, 0.3713], ["C", 0.8333, 0.6667, 0.3713], ["C", 0.8333, 0.1667, 0.3713], ["Si", 1.0, 0.5, 0.3347], ["Si", 0.1667, 0.8333, 0.3347], ["Si", 0.0, 0.0, 0.3347], ["Si", 0.1667, 0.3333, 0.3347], ["Si", 0.3333, 0.6667, 0.3347], ["Si", 0.3333, 0.1667, 0.3347], ["Si", 0.5, 0.5, 0.3347], ["Si", 0.6667, 0.8333, 0.3347], ["Si", 0.5, 1.0, 0.3347], ["Si", 0.6667, 0.3333, 0.3347], ["Si", 0.8333, 0.6667, 0.3347], ["Si", 0.8333, 0.1667, 0.3347], ["C", 0.1667, 0.6667, 0.3225], ["C", 0.3333, 0.0, 0.3225], ["C", 0.1667, 0.1667, 0.3225], ["C", 0.3333, 0.5, 0.3225], ["C", 0.5, 0.8333, 0.3225], ["C", 0.5, 0.3333, 0.3225], ["C", 0.6667, 0.6667, 0.3225], ["C", 0.8333, 0.0, 0.3225], ["C", 0.6667, 0.1667, 0.3225], ["C", 0.8333, 0.5, 0.3225], ["C", 0.0, 0.8333, 0.3225], ["C", 0.0, 0.3333, 0.3225], ["H", 0.1667, 0.6667, 0.3019], ["H", 0.3333, 0.0, 0.3019], ["H", 0.1667, 0.1667, 0.3019], ["H", 0.3333, 0.5, 0.3019], ["H", 0.5, 0.8333, 0.3019], ["H", 0.5, 0.3333, 0.3019], ["H", 0.6667, 0.6667, 0.3019], ["H", 0.8333, 0.0, 0.3019], ["H", 0.6667, 0.1667, 0.3019], ["H", 0.8333, 0.5, 0.3019], ["H", 0.0, 0.8333, 0.3019], ["H", 0.0, 0.3333, 0.3019], ["Si", 0.003, 0.5059, 0.9983], ["Si", 0.171, 0.8378, 0.9994], ["Si", 0.9988, 0.0014, 0.0103], ["Si", 0.1671, 0.3317, 0.9974], ["Si", 0.3345, 0.6649, 0.9979], ["Si", 0.336, 0.1669, 0.0], ["Si", 0.5046, 0.4979, 0.9982], ["Si", 0.665, 0.8348, 0.9982], ["Si", 0.4999, 0.0029, 0.9986], ["Si", 0.6661, 0.3331, 0.9993], ["Si", 0.8356, 0.6807, 0.9988], ["Si", 0.8359, 0.1726, 0.9979], ["C", 0.1692, 0.6696, 0.0114], ["C", 0.3355, 0.002, 0.0124], ["C", 0.169, 0.168, 0.0122], ["C", 0.3345, 0.4977, 0.0106], ["C", 0.4995, 0.8354, 0.0109], ["C", 0.5005, 0.3321, 0.0123], ["C", 0.6664, 0.6703, 0.0117], ["C", 0.8319, 0.0029, 0.0117], ["C", 0.6687, 0.1678, 0.0115], ["C", 0.8333, 0.5057, 0.0102], ["C", 0.0038, 0.8362, 0.0135], ["C", 0.0023, 0.3366, 0.0109], ["Si", 0.1677, 0.667, 0.0479], ["Si", 0.3345, 0.0002, 0.0485], ["Si", 0.1688, 0.1686, 0.0494], ["Si", 0.3334, 0.5, 0.0475], ["Si", 0.4992, 0.8331, 0.0477], ["Si", 0.5006, 0.3333, 0.0484], ["Si", 0.6657, 0.6666, 0.048], ["Si", 0.8313, 0.0004, 0.0492], ["Si", 0.667, 0.1671, 0.048], ["Si", 0.8328, 0.5007, 0.0476], ["Si", 0.0006, 0.8322, 0.0498], ["Si", 0.0006, 0.3349, 0.0476], ["C", 0.1667, 0.5, 0.0607], ["C", 0.3333, 0.8333, 0.0607], ["C", 0.1667, 1.0, 0.0607], ["C", 0.3333, 0.3333, 0.0607], ["C", 0.5, 0.6667, 0.0607], ["C", 0.5, 0.1667, 0.0607], ["C", 0.6667, 0.5, 0.0607], ["C", 0.8333, 0.8333, 0.0607], ["C", 0.6667, 1.0, 0.0607], ["C", 0.8333, 0.3333, 0.0607], ["C", 0.0, 0.6667, 0.0607], ["C", 0.0, 0.1667, 0.0607], ["Si", 0.1667, 0.5, 0.0972], ["Si", 0.3333, 0.8333, 0.0972], ["Si", 0.1667, 1.0, 0.0972], ["Si", 0.3333, 0.3333, 0.0972], ["Si", 0.5, 0.6667, 0.0972], ["Si", 0.5, 0.1667, 0.0972], ["Si", 0.6667, 0.5, 0.0972], ["Si", 0.8333, 0.8333, 0.0972], ["Si", 0.6667, 1.0, 0.0972], ["Si", 0.8333, 0.3333, 0.0972], ["Si", 0.0, 0.6667, 0.0972], ["Si", 0.0, 0.1667, 0.0972], ["C", 0.1667, 0.6667, 0.1094], ["C", 0.3333, 0.0, 0.1094], ["C", 0.1667, 0.1667, 0.1094], ["C", 0.3333, 0.5, 0.1094], ["C", 0.5, 0.8333, 0.1094], ["C", 0.5, 0.3333, 0.1094], ["C", 0.6667, 0.6667, 0.1094], ["C", 0.8333, 0.0, 0.1094], ["C", 0.6667, 0.1667, 0.1094], ["C", 0.8333, 0.5, 0.1094], ["C", 0.0, 0.8333, 0.1094], ["C", 0.0, 0.3333, 0.1094], ["Si", 0.1667, 0.6667, 0.1459], ["Si", 0.3333, 0.0, 0.1459], ["Si", 0.1667, 0.1667, 0.1459], ["Si", 0.3333, 0.5, 0.1459], ["Si", 0.5, 0.8333, 0.1459], ["Si", 0.5, 0.3333, 0.1459], ["Si", 0.6667, 0.6667, 0.1459], ["Si", 0.8333, 0.0, 0.1459], ["Si", 0.6667, 0.1667, 0.1459], ["Si", 0.8333, 0.5, 0.1459], ["Si", 0.0, 0.8333, 0.1459], ["Si", 0.0, 0.3333, 0.1459], ["C", 1.0, 0.5, 0.1579], ["C", 0.1667, 0.8333, 0.1579], ["C", 0.0, 0.0, 0.1579], ["C", 0.1667, 0.3333, 0.1579], ["C", 0.3333, 0.6667, 0.1579], ["C", 0.3333, 0.1667, 0.1579], ["C", 0.5, 0.5, 0.1579], ["C", 0.6667, 0.8333, 0.1579], ["C", 0.5, 1.0, 0.1579], ["C", 0.6667, 0.3333, 0.1579], ["C", 0.8333, 0.6667, 0.1579], ["C", 0.8333, 0.1667, 0.1579], ["Si", 1.0, 0.5, 0.1945], ["Si", 0.1667, 0.8333, 0.1945], ["Si", 0.0, 0.0, 0.1945], ["Si", 0.1667, 0.3333, 0.1945], ["Si", 0.3333, 0.6667, 0.1945], ["Si", 0.3333, 0.1667, 0.1945], ["Si", 0.5, 0.5, 0.1945], ["Si", 0.6667, 0.8333, 0.1945], ["Si", 0.5, 1.0, 0.1945], ["Si", 0.6667, 0.3333, 0.1945], ["Si", 0.8333, 0.6667, 0.1945], ["Si", 0.8333, 0.1667, 0.1945], ["C", 0.1667, 0.6667, 0.2067], ["C", 0.3333, 0.0, 0.2067], ["C", 0.1667, 0.1667, 0.2067], ["C", 0.3333, 0.5, 0.2067], ["C", 0.5, 0.8333, 0.2067], ["C", 0.5, 0.3333, 0.2067], ["C", 0.6667, 0.6667, 0.2067], ["C", 0.8333, 0.0, 0.2067], ["C", 0.6667, 0.1667, 0.2067], ["C", 0.8333, 0.5, 0.2067], ["C", 0.0, 0.8333, 0.2067], ["C", 0.0, 0.3333, 0.2067], ["H", 0.1667, 0.6667, 0.2273], ["H", 0.3333, 0.0, 0.2273], ["H", 0.1667, 0.1667, 0.2273], ["H", 0.3333, 0.5, 0.2273], ["H", 0.5, 0.8333, 0.2273], ["H", 0.5, 0.3333, 0.2273], ["H", 0.6667, 0.6667, 0.2273], ["H", 0.8333, 0.0, 0.2273], ["H", 0.6667, 0.1667, 0.2273], ["H", 0.8333, 0.5, 0.2273], ["H", 0.0, 0.8333, 0.2273], ["H", 0.0, 0.3333, 0.2273], ["Sr", 0.8415, 0.1216, 0.7245], ["Sr", 0.338, 0.9971, 0.6613], ["O", 0.6692, 0.8502, 0.9673], ["Sr", 0.691, 0.1012, 0.6426], ["O", 0.0016, 0.002, 0.5626], ["O", 0.835, 0.1689, 0.9667], ["O", 0.7856, 0.2697, 0.604], ["O", 0.8714, 0.6808, 0.8238], ["Sr", 0.9663, 0.4558, 0.8195], ["Sr", 0.3565, 0.6697, 0.65], ["O", 0.5041, 0.0175, 0.5606], ["O", 0.8172, 0.9925, 0.6217], ["O", 0.1726, 0.4128, 0.6316], ["O", 0.8433, 0.6989, 0.6408], ["O", 0.0661, 0.8698, 0.6065], ["Sr", 0.3421, 0.4561, 0.5941], ["Al", 0.9059, 0.86, 0.901], ["O", 0.8288, 0.1711, 0.5591], ["O", 0.4693, 0.2704, 0.7388], ["O", 0.3385, 0.2326, 0.864], ["Al", 0.7511, 0.8, 0.7477], ["O", 0.426, 0.0727, 0.7844], ["O", 0.7716, 0.2506, 0.797], ["Sr", 0.8176, 0.5362, 0.9432], ["Sr", 0.6626, 0.0084, 0.9352], ["O", 0.8532, 0.7102, 0.7526], ["O", 0.3974, 0.2535, 0.6723], ["O", 0.0042, 0.5284, 0.9128], ["O", 0.8096, 0.9694, 0.7642], ["O", 0.5673, 0.443, 0.8086], ["Sr", 0.0122, 0.1601, 0.7909], ["O", 0.638, 0.4515, 0.6053], ["Sr", 0.8017, 0.4436, 0.7615], ["O", 0.3155, 0.1494, 0.5603], ["Sr", 0.5005, 0.5341, 0.7077], ["Al", 0.6954, 0.5497, 0.8334], ["O", 0.8588, 0.7273, 0.9688], ["O", 0.3343, 0.1617, 0.9682], ["O", 0.0775, 0.9301, 0.6653], ["O", 0.5576, 0.6751, 0.7488], ["O", 0.8045, 0.3242, 0.6637], ["Al", 0.033, 0.8082, 0.6396], ["O", 0.5545, 0.6928, 0.6734], ["O", 0.2219, 0.1582, 0.6052], ["O", 0.1575, 0.2992, 0.9669], ["O", 0.2358, 0.9699, 0.7398], ["Sr", 0.9521, 0.6277, 0.8788], ["O", 0.5611, 0.0552, 0.7388], ["Al", 0.6613, 0.4895, 0.5733], ["Sr", 0.1708, 0.1958, 0.652], ["Sr", 0.1507, 0.5075, 0.7452], ["O", 0.0488, 0.9978, 0.8183], ["O", 0.1576, 0.3357, 0.5609], ["O", 0.9096, 0.8764, 0.8659], ["Sr", 0.5243, 0.6559, 0.9404], ["Sr", 0.6336, 0.2766, 0.699], ["O", 0.8108, 0.6466, 0.5606], ["O", 0.1215, 0.7051, 0.6414], ["Sr", 0.0692, 0.1392, 0.8593], ["Sr", 0.9218, 0.7174, 0.7076], ["Sr", 0.2979, 0.0033, 0.8858], ["Sr", 0.5642, 0.3924, 0.8879], ["O", 0.1664, 0.8648, 0.5611], ["Sr", 0.6417, 0.8026, 0.8766], ["Sr", 0.9997, 0.1978, 0.5978], ["O", 0.1658, 0.8514, 0.9686], ["O", 0.3437, 0.6766, 0.5632], ["O", 0.4778, 0.8041, 0.9074], ["O", 0.8627, 0.9929, 0.9097], ["O", 0.0057, 0.5135, 0.967], ["O", 0.5139, 0.4913, 0.5591], ["O", 0.498, 0.183, 0.9191], ["O", 0.7055, 0.5285, 0.6938], ["Sr", 0.7994, 0.7847, 0.6011], ["O", 0.7284, 0.4245, 0.8516], ["Sr", 0.2152, 0.7258, 0.9367], ["Sr", 0.2079, 0.7441, 0.5956], ["O", 0.9714, 0.4794, 0.5616], ["Sr", 0.6155, 0.0046, 0.7807], ["Al", 0.4894, 0.1758, 0.9529], ["O", 0.524, 0.4905, 0.9677], ["Sr", 0.0398, 0.4087, 0.6825], ["O", 0.2706, 0.5966, 0.7028], ["Al", 0.4188, 0.0885, 0.7505], ["Sr", 0.2059, 0.1582, 0.7195], ["Sr", 0.5561, 0.2203, 0.8202], ["Al", 0.8187, 0.3165, 0.5726], ["O", 0.1887, 0.3048, 0.7567], ["O", 0.0242, 0.18, 0.6909], ["O", 0.0424, 0.5821, 0.7789], ["Sr", 0.0133, 0.3429, 0.9391], ["O", 0.5392, 0.0016, 0.6794], ["Sr", 0.8059, 0.8841, 0.668], ["O", 0.6513, 0.3168, 0.9674], ["Sr", 0.0713, 0.9979, 0.9525], ["Sr", 0.4455, 0.4282, 0.7685], ["Sr", 0.3586, 0.4216, 0.8361], ["Al", 0.1524, 0.0133, 0.5817], ["Sr", 0.5909, 0.5143, 0.6504], ["O", 0.584, 0.5888, 0.8536], ["O", 0.1019, 0.3269, 0.8292], ["Sr", 0.4914, 0.8293, 0.7116], ["O", 0.6722, 0.3386, 0.5588], ["O", 0.4946, 0.0207, 0.9667], ["Sr", 0.0818, 0.8281, 0.7788], ["O", 0.1377, 0.8292, 0.8526], ["O", 0.0776, 0.8913, 0.9108], ["O", 0.7863, 0.8611, 0.7147], ["O", 0.3376, 0.6606, 0.9667], ["O", 0.4338, 0.9553, 0.6187], ["Al", 0.9969, 0.8475, 0.8385], ["Sr", 0.8768, 0.483, 0.6309], ["Sr", 0.5711, 0.8855, 0.59], ["O", 0.7615, 0.6736, 0.9051], ["O", 0.52, 0.6741, 0.614], ["O", 0.9083, 0.3818, 0.7259], ["Sr", 0.4784, 0.1709, 0.5953]]}, "structure_after_r2scan": {"lattice_angstrom": [[9.228, 5.328, 0.0], [-9.228, 5.328, 0.0], [0.0, 0.0, 51.783]], "sites_fractional": [["Si", 0.9976, 0.499, 0.53], ["Si", 0.1665, 0.8381, 0.5306], ["Si", 0.0014, 0.0007, 0.5312], ["Si", 0.1643, 0.333, 0.5305], ["Si", 0.3294, 0.6637, 0.5314], ["Si", 0.3272, 0.1611, 0.5296], ["Si", 0.4952, 0.4959, 0.5282], ["Si", 0.6628, 0.8318, 0.5221], ["Si", 0.4958, 0.0026, 0.531], ["Si", 0.6643, 0.333, 0.527], ["Si", 0.8341, 0.6686, 0.5293], ["Si", 0.8318, 0.1675, 0.5283], ["C", 0.1644, 0.6674, 0.5187], ["C", 0.3322, 0.9991, 0.5167], ["C", 0.1633, 0.1657, 0.5174], ["C", 0.3316, 0.4999, 0.5174], ["C", 0.4963, 0.8338, 0.518], ["C", 0.4961, 0.3299, 0.5169], ["C", 0.6648, 0.6652, 0.5167], ["C", 0.8332, 0.9995, 0.518], ["C", 0.6644, 0.166, 0.5169], ["C", 0.832, 0.5015, 0.5168], ["C", 0.9981, 0.8343, 0.5178], ["C", 0.9984, 0.3333, 0.5169], ["Si", 0.166, 0.6664, 0.4816], ["Si", 0.3332, 0.9999, 0.4809], ["Si", 0.1661, 0.1661, 0.4812], ["Si", 0.3322, 0.4994, 0.4811], ["Si", 0.4983, 0.8333, 0.4804], ["Si", 0.4982, 0.3316, 0.4805], ["Si", 0.6664, 0.666, 0.4797], ["Si", 0.8346, 0.0006, 0.4801], ["Si", 0.6658, 0.1668, 0.4805], ["Si", 0.8341, 0.5007, 0.4805], ["Si", 0.0005, 0.8338, 0.4811], ["Si", 0.0001, 0.334, 0.4808], ["C", 0.1667, 0.5, 0.4685], ["C", 0.3333, 0.8333, 0.4685], ["C", 0.1667, 1.0, 0.4685], ["C", 0.3333, 0.3333, 0.4685], ["C", 0.5, 0.6667, 0.4685], ["C", 0.5, 0.1667, 0.4685], ["C", 0.6667, 0.5, 0.4685], ["C", 0.8333, 0.8333, 0.4685], ["C", 0.6667, 1.0, 0.4685], ["C", 0.8333, 0.3333, 0.4685], ["C", 0.0, 0.6667, 0.4685], ["C", 0.0, 0.1667, 0.4685], ["Si", 0.1667, 0.5, 0.432], ["Si", 0.3333, 0.8333, 0.432], ["Si", 0.1667, 1.0, 0.432], ["Si", 0.3333, 0.3333, 0.432], ["Si", 0.5, 0.6667, 0.432], ["Si", 0.5, 0.1667, 0.432], ["Si", 0.6667, 0.5, 0.432], ["Si", 0.8333, 0.8333, 0.432], ["Si", 0.6667, 1.0, 0.432], ["Si", 0.8333, 0.3333, 0.432], ["Si", 0.0, 0.6667, 0.432], ["Si", 0.0, 0.1667, 0.432], ["C", 0.1667, 0.6667, 0.4198], ["C", 0.3333, 0.0, 0.4198], ["C", 0.1667, 0.1667, 0.4198], ["C", 0.3333, 0.5, 0.4198], ["C", 0.5, 0.8333, 0.4198], ["C", 0.5, 0.3333, 0.4198], ["C", 0.6667, 0.6667, 0.4198], ["C", 0.8333, 0.0, 0.4198], ["C", 0.6667, 0.1667, 0.4198], ["C", 0.8333, 0.5, 0.4198], ["C", 0.0, 0.8333, 0.4198], ["C", 0.0, 0.3333, 0.4198], ["Si", 0.1667, 0.6667, 0.3833], ["Si", 0.3333, 0.0, 0.3833], ["Si", 0.1667, 0.1667, 0.3833], ["Si", 0.3333, 0.5, 0.3833], ["Si", 0.5, 0.8333, 0.3833], ["Si", 0.5, 0.3333, 0.3833], ["Si", 0.6667, 0.6667, 0.3833], ["Si", 0.8333, 0.0, 0.3833], ["Si", 0.6667, 0.1667, 0.3833], ["Si", 0.8333, 0.5, 0.3833], ["Si", 0.0, 0.8333, 0.3833], ["Si", 0.0, 0.3333, 0.3833], ["C", 1.0, 0.5, 0.3713], ["C", 0.1667, 0.8333, 0.3713], ["C", 0.0, 0.0, 0.3713], ["C", 0.1667, 0.3333, 0.3713], ["C", 0.3333, 0.6667, 0.3713], ["C", 0.3333, 0.1667, 0.3713], ["C", 0.5, 0.5, 0.3713], ["C", 0.6667, 0.8333, 0.3713], ["C", 0.5, 1.0, 0.3713], ["C", 0.6667, 0.3333, 0.3713], ["C", 0.8333, 0.6667, 0.3713], ["C", 0.8333, 0.1667, 0.3713], ["Si", 1.0, 0.5, 0.3347], ["Si", 0.1667, 0.8333, 0.3347], ["Si", 0.0, 0.0, 0.3347], ["Si", 0.1667, 0.3333, 0.3347], ["Si", 0.3333, 0.6667, 0.3347], ["Si", 0.3333, 0.1667, 0.3347], ["Si", 0.5, 0.5, 0.3347], ["Si", 0.6667, 0.8333, 0.3347], ["Si", 0.5, 1.0, 0.3347], ["Si", 0.6667, 0.3333, 0.3347], ["Si", 0.8333, 0.6667, 0.3347], ["Si", 0.8333, 0.1667, 0.3347], ["C", 0.1667, 0.6667, 0.3225], ["C", 0.3333, 0.0, 0.3225], ["C", 0.1667, 0.1667, 0.3225], ["C", 0.3333, 0.5, 0.3225], ["C", 0.5, 0.8333, 0.3225], ["C", 0.5, 0.3333, 0.3225], ["C", 0.6667, 0.6667, 0.3225], ["C", 0.8333, 0.0, 0.3225], ["C", 0.6667, 0.1667, 0.3225], ["C", 0.8333, 0.5, 0.3225], ["C", 0.0, 0.8333, 0.3225], ["C", 0.0, 0.3333, 0.3225], ["H", 0.1667, 0.6667, 0.3019], ["H", 0.3333, 0.0, 0.3019], ["H", 0.1667, 0.1667, 0.3019], ["H", 0.3333, 0.5, 0.3019], ["H", 0.5, 0.8333, 0.3019], ["H", 0.5, 0.3333, 0.3019], ["H", 0.6667, 0.6667, 0.3019], ["H", 0.8333, 0.0, 0.3019], ["H", 0.6667, 0.1667, 0.3019], ["H", 0.8333, 0.5, 0.3019], ["H", 0.0, 0.8333, 0.3019], ["H", 0.0, 0.3333, 0.3019], ["Si", 0.0003, 0.5031, 0.9987], ["Si", 0.1703, 0.836, 0.0002], ["Si", 0.9981, 0.0001, 0.0098], ["Si", 0.1674, 0.3318, 0.9979], ["Si", 0.3318, 0.6636, 0.9985], ["Si", 0.3342, 0.1648, 0.0004], ["Si", 0.5053, 0.4968, 0.9988], ["Si", 0.6627, 0.8308, 0.9985], ["Si", 0.4988, 0.9998, 0.9994], ["Si", 0.6629, 0.3291, 0.9996], ["Si", 0.835, 0.6785, 0.9993], ["Si", 0.8338, 0.1684, 0.9985], ["C", 0.1668, 0.667, 0.0117], ["C", 0.3348, 0.0004, 0.0128], ["C", 0.1678, 0.1669, 0.0123], ["C", 0.3349, 0.4975, 0.0108], ["C", 0.4981, 0.8329, 0.0112], ["C", 0.4989, 0.3301, 0.0126], ["C", 0.6662, 0.6684, 0.0121], ["C", 0.8302, 0.9996, 0.0119], ["C", 0.6675, 0.1655, 0.0118], ["C", 0.8309, 0.5026, 0.0103], ["C", 0.0032, 0.8353, 0.0137], ["C", 0.001, 0.3346, 0.011], ["Si", 0.1673, 0.6666, 0.048], ["Si", 0.3344, 1.0, 0.0486], ["Si", 0.1683, 0.168, 0.0495], ["Si", 0.3335, 0.4999, 0.0475], ["Si", 0.499, 0.8326, 0.0478], ["Si", 0.5002, 0.3327, 0.0485], ["Si", 0.6656, 0.6664, 0.0481], ["Si", 0.8311, 0.9996, 0.0492], ["Si", 0.6669, 0.1668, 0.0481], ["Si", 0.832, 0.5, 0.0476], ["Si", 0.0006, 0.8325, 0.0499], ["Si", 0.0003, 0.3345, 0.0477], ["C", 0.1667, 0.5, 0.0607], ["C", 0.3333, 0.8333, 0.0607], ["C", 0.1667, 1.0, 0.0607], ["C", 0.3333, 0.3333, 0.0607], ["C", 0.5, 0.6667, 0.0607], ["C", 0.5, 0.1667, 0.0607], ["C", 0.6667, 0.5, 0.0607], ["C", 0.8333, 0.8333, 0.0607], ["C", 0.6667, 1.0, 0.0607], ["C", 0.8333, 0.3333, 0.0607], ["C", 0.0, 0.6667, 0.0607], ["C", 0.0, 0.1667, 0.0607], ["Si", 0.1667, 0.5, 0.0972], ["Si", 0.3333, 0.8333, 0.0972], ["Si", 0.1667, 1.0, 0.0972], ["Si", 0.3333, 0.3333, 0.0972], ["Si", 0.5, 0.6667, 0.0972], ["Si", 0.5, 0.1667, 0.0972], ["Si", 0.6667, 0.5, 0.0972], ["Si", 0.8333, 0.8333, 0.0972], ["Si", 0.6667, 1.0, 0.0972], ["Si", 0.8333, 0.3333, 0.0972], ["Si", 0.0, 0.6667, 0.0972], ["Si", 0.0, 0.1667, 0.0972], ["C", 0.1667, 0.6667, 0.1094], ["C", 0.3333, 0.0, 0.1094], ["C", 0.1667, 0.1667, 0.1094], ["C", 0.3333, 0.5, 0.1094], ["C", 0.5, 0.8333, 0.1094], ["C", 0.5, 0.3333, 0.1094], ["C", 0.6667, 0.6667, 0.1094], ["C", 0.8333, 0.0, 0.1094], ["C", 0.6667, 0.1667, 0.1094], ["C", 0.8333, 0.5, 0.1094], ["C", 0.0, 0.8333, 0.1094], ["C", 0.0, 0.3333, 0.1094], ["Si", 0.1667, 0.6667, 0.1459], ["Si", 0.3333, 0.0, 0.1459], ["Si", 0.1667, 0.1667, 0.1459], ["Si", 0.3333, 0.5, 0.1459], ["Si", 0.5, 0.8333, 0.1459], ["Si", 0.5, 0.3333, 0.1459], ["Si", 0.6667, 0.6667, 0.1459], ["Si", 0.8333, 0.0, 0.1459], ["Si", 0.6667, 0.1667, 0.1459], ["Si", 0.8333, 0.5, 0.1459], ["Si", 0.0, 0.8333, 0.1459], ["Si", 0.0, 0.3333, 0.1459], ["C", 1.0, 0.5, 0.1579], ["C", 0.1667, 0.8333, 0.1579], ["C", 0.0, 0.0, 0.1579], ["C", 0.1667, 0.3333, 0.1579], ["C", 0.3333, 0.6667, 0.1579], ["C", 0.3333, 0.1667, 0.1579], ["C", 0.5, 0.5, 0.1579], ["C", 0.6667, 0.8333, 0.1579], ["C", 0.5, 1.0, 0.1579], ["C", 0.6667, 0.3333, 0.1579], ["C", 0.8333, 0.6667, 0.1579], ["C", 0.8333, 0.1667, 0.1579], ["Si", 1.0, 0.5, 0.1945], ["Si", 0.1667, 0.8333, 0.1945], ["Si", 0.0, 0.0, 0.1945], ["Si", 0.1667, 0.3333, 0.1945], ["Si", 0.3333, 0.6667, 0.1945], ["Si", 0.3333, 0.1667, 0.1945], ["Si", 0.5, 0.5, 0.1945], ["Si", 0.6667, 0.8333, 0.1945], ["Si", 0.5, 1.0, 0.1945], ["Si", 0.6667, 0.3333, 0.1945], ["Si", 0.8333, 0.6667, 0.1945], ["Si", 0.8333, 0.1667, 0.1945], ["C", 0.1667, 0.6667, 0.2067], ["C", 0.3333, 0.0, 0.2067], ["C", 0.1667, 0.1667, 0.2067], ["C", 0.3333, 0.5, 0.2067], ["C", 0.5, 0.8333, 0.2067], ["C", 0.5, 0.3333, 0.2067], ["C", 0.6667, 0.6667, 0.2067], ["C", 0.8333, 0.0, 0.2067], ["C", 0.6667, 0.1667, 0.2067], ["C", 0.8333, 0.5, 0.2067], ["C", 0.0, 0.8333, 0.2067], ["C", 0.0, 0.3333, 0.2067], ["H", 0.1667, 0.6667, 0.2273], ["H", 0.3333, 0.0, 0.2273], ["H", 0.1667, 0.1667, 0.2273], ["H", 0.3333, 0.5, 0.2273], ["H", 0.5, 0.8333, 0.2273], ["H", 0.5, 0.3333, 0.2273], ["H", 0.6667, 0.6667, 0.2273], ["H", 0.8333, 0.0, 0.2273], ["H", 0.6667, 0.1667, 0.2273], ["H", 0.8333, 0.5, 0.2273], ["H", 0.0, 0.8333, 0.2273], ["H", 0.0, 0.3333, 0.2273], ["Sr", 0.8713, 0.1194, 0.7256], ["Sr", 0.3733, 0.0044, 0.6643], ["O", 0.6612, 0.8381, 0.9674], ["Sr", 0.7303, 0.1383, 0.6453], ["O", 0.0013, 0.0012, 0.5631], ["O", 0.8305, 0.1582, 0.9674], ["O", 0.809, 0.2838, 0.6048], ["O", 0.8518, 0.6423, 0.8278], ["Sr", 0.9566, 0.4326, 0.8181], ["Sr", 0.3893, 0.6753, 0.6509], ["O", 0.4968, 0.0072, 0.562], ["O", 0.84, 0.0038, 0.6241], ["O", 0.1671, 0.425, 0.6323], ["O", 0.8856, 0.7043, 0.6445], ["O", 0.0841, 0.8762, 0.6073], ["Sr", 0.3511, 0.4925, 0.5923], ["Al", 0.9028, 0.8408, 0.9012], ["O", 0.8251, 0.1684, 0.56], ["O", 0.4809, 0.2512, 0.742], ["O", 0.304, 0.2077, 0.8679], ["Al", 0.7723, 0.798, 0.7485], ["O", 0.4072, 0.02, 0.7838], ["O", 0.7538, 0.2468, 0.7955], ["Sr", 0.8017, 0.5267, 0.944], ["Sr", 0.6573, 0.9971, 0.9356], ["O", 0.8835, 0.7204, 0.7544], ["O", 0.4184, 0.2624, 0.6774], ["O", 0.9827, 0.5036, 0.9132], ["O", 0.8242, 0.9651, 0.7655], ["O", 0.541, 0.418, 0.8101], ["Sr", 0.034, 0.1336, 0.7908], ["O", 0.6464, 0.4783, 0.606], ["Sr", 0.8193, 0.455, 0.7593], ["O", 0.3154, 0.1465, 0.5606], ["Sr", 0.5079, 0.521, 0.7068], ["Al", 0.6708, 0.5154, 0.8354], ["O", 0.8608, 0.7243, 0.9692], ["O", 0.3311, 0.1566, 0.9686], ["O", 0.1141, 0.9536, 0.666], ["O", 0.5788, 0.6743, 0.749], ["O", 0.8245, 0.3723, 0.6632], ["Al", 0.0724, 0.8286, 0.6407], ["O", 0.5889, 0.6736, 0.6711], ["O", 0.2261, 0.1618, 0.6055], ["O", 0.162, 0.3042, 0.9673], ["O", 0.2477, 0.9555, 0.7365], ["Sr", 0.9251, 0.5914, 0.8782], ["O", 0.5712, 0.0409, 0.7393], ["Al", 0.6674, 0.5001, 0.5735], ["Sr", 0.1953, 0.2083, 0.6519], ["Sr", 0.1668, 0.4984, 0.7459], ["O", 0.0534, 0.9619, 0.8174], ["O", 0.1633, 0.3382, 0.5611], ["O", 0.9075, 0.854, 0.8662], ["Sr", 0.5012, 0.6412, 0.9415], ["Sr", 0.6589, 0.2694, 0.7044], ["O", 0.813, 0.6576, 0.561], ["O", 0.1837, 0.7476, 0.6427], ["Sr", 0.043, 0.1149, 0.8626], ["Sr", 0.9468, 0.7273, 0.7089], ["Sr", 0.2805, 0.9742, 0.8856], ["Sr", 0.5364, 0.3598, 0.8894], ["O", 0.1662, 0.8617, 0.5615], ["Sr", 0.6338, 0.7751, 0.8777], ["Sr", 0.0191, 0.2059, 0.5978], ["O", 0.1651, 0.8489, 0.9693], ["O", 0.3355, 0.6687, 0.5622], ["O", 0.4784, 0.7952, 0.9073], ["O", 0.8728, 0.9852, 0.9088], ["O", 0.9993, 0.5089, 0.9674], ["O", 0.5154, 0.4932, 0.5595], ["O", 0.4862, 0.1615, 0.9198], ["O", 0.7261, 0.5176, 0.705], ["Sr", 0.8079, 0.7777, 0.6059], ["O", 0.6917, 0.3816, 0.853], ["Sr", 0.189, 0.7086, 0.9379], ["Sr", 0.2838, 0.8024, 0.5954], ["O", 0.9734, 0.48, 0.5614], ["Sr", 0.6305, 0.9984, 0.7804], ["Al", 0.4827, 0.1625, 0.9536], ["O", 0.53, 0.4912, 0.9683], ["Sr", 0.0584, 0.4173, 0.6836], ["O", 0.2976, 0.5912, 0.7036], ["Al", 0.4238, 0.0658, 0.7502], ["Sr", 0.2295, 0.1517, 0.7167], ["Sr", 0.5381, 0.1969, 0.8175], ["Al", 0.8247, 0.3217, 0.5729], ["O", 0.2025, 0.294, 0.7563], ["O", 0.0359, 0.1834, 0.6893], ["O", 0.0569, 0.5709, 0.7795], ["Sr", 0.0057, 0.3324, 0.9403], ["O", 0.5871, 0.0093, 0.6814], ["Sr", 0.8312, 0.8961, 0.6687], ["O", 0.6441, 0.3071, 0.9678], ["Sr", 0.0624, 0.9833, 0.9526], ["Sr", 0.4606, 0.4258, 0.7674], ["Sr", 0.3351, 0.3933, 0.8371], ["Al", 0.1553, 0.0124, 0.5814], ["Sr", 0.6537, 0.493, 0.6564], ["O", 0.5615, 0.5576, 0.8557], ["O", 0.0778, 0.291, 0.8294], ["Sr", 0.5209, 0.8261, 0.7132], ["O", 0.6753, 0.3439, 0.5602], ["O", 0.4932, 0.0133, 0.9675], ["Sr", 0.1187, 0.8269, 0.7792], ["O", 0.1239, 0.7897, 0.8538], ["O", 0.0688, 0.8633, 0.9123], ["O", 0.8109, 0.8646, 0.7157], ["O", 0.3284, 0.6583, 0.9672], ["O", 0.4848, 0.0187, 0.622], ["Al", 0.9897, 0.8163, 0.8388], ["Sr", 0.9581, 0.5086, 0.6281], ["Sr", 0.6335, 0.959, 0.5936], ["O", 0.7527, 0.6598, 0.9057], ["O", 0.5143, 0.7236, 0.61], ["O", 0.9267, 0.3725, 0.7264], ["Sr", 0.4801, 0.2007, 0.597]]}, "definitions": "The barrier for holes is the channel's valence edge less the insulator's, and that for electrons is the insulator's conduction edge less the channel's. By our own rule, the glass's valence edge passes over one filled level for every 20 anions, which in oxides usually puts it 0.2 to 0.7 eV under the highest, and with nitrogen can put it further. Its conduction edge passes over up to as many empty levels that are spread over fewer than ten atoms.", "run_times": ["r²SCAN and HSE06 on the channel's crystal (8 atoms): 8 s on 16 vCPUs (Intel Xeon).", "melt, quench and vibrations of the glass with PET-MAD, 6 runs (105 atoms): 1,555 to 2,218 s each on 4 vCPUs (AMD EPYC).", "r²SCAN relaxation of the glass in the DFT code, 6 runs (105 atoms): 125 to 516 s each on 16 vCPUs (AMD EPYC, Intel Xeon).", "levels of the glass in the DFT code, once with HSE06 and twice with dielectric-dependent PBE0, 6 runs (105 atoms): 268 to 539 s each on 16 vCPUs (AMD EPYC, Intel Xeon).", "melt and quench of the insulator on the channel with PET-MAD, 10 runs (285 atoms): 1,040 to 2,829 s each on 16 vCPUs (AMD EPYC).", "r²SCAN relaxation of the stack in the DFT code, 10 runs (381 atoms): 298 to 1,256 s each on 16 vCPUs (Intel Xeon)."]}